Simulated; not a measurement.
{"formula": "Zr2CuAu3Al2", "space_group": "P3m1", "property": "Bader charges", "method": {"name": "r²SCAN, with Bader's analysis of the density", "program": "our DFT code", "known_error": "In our tests on over 100 crystals, our DFT code's and VASP's mean charges of an element differed by 0.01 e in the median, and by about 0.3 e at most, in perchlorates, where our DFT code's match a calculation with all the electrons."}, "notes": ["Sites are numbered by element in the order of the structure's list, and are given only where an element's atoms differ by 0.05 e or more.", "A Bader charge is not an oxidation state: in a salt it's usually smaller, and in an alloy it also counts how the atoms share the space.", "Our own script averages the atoms' charges, and gives any maximum of the density on a bond between two like atoms of a non-metal or metalloid to those atoms.", "Electrons between the atoms, as in an electride, count as an atom's unless the density has a maximum there.", "The values leave out spin–orbit coupling."], "structure": {"cell": {"a": 4.371, "c": 8.566}, "sites": [["Zr", "1a", 0, 0, 0], ["Zr", "1b", "1/3", "2/3", 0.4883], ["Cu", "1a", 0, 0, 0.3305], ["Au", "1a", 0, 0, 0.6442], ["Au", "1b", "1/3", "2/3", 0.1634], ["Au", "1b", "1/3", "2/3", 0.8343], ["Al", "1c", "2/3", "1/3", 0.263], ["Al", "1c", "2/3", "1/3", 0.7408]], "relaxed_in": "r²SCAN", "starting_structure": "a calculated one from the Open Quantum Materials Database"}, "values": {"mean_charges_e": {"Zr": 1.73, "Cu": -0.79, "Au": -1.88, "Al": 1.48}, "charges_of_unlike_sites_e": {"Zr1": 1.77, "Zr2": 1.7, "Au1": -1.81, "Au2": -2.04, "Au3": -1.78, "Al1": 1.26, "Al2": 1.7}, "mean_basin_volumes_Å3": {"Zr": 14.3, "Cu": 16.3, "Au": 25.7, "Al": 9.8}}, "ground_state": {"method": "r²SCAN", "program": "our DFT code", "energy_above_hull_meV_per_atom": 24, "magnetic_order": "none"}, "run_times": {"this_property": ["Our DFT code, r²SCAN single point with Bader charges (8 atoms, 726 k-points): 36 s on 4 vCPUs (AMD EPYC)."]}}